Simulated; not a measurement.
{"series": "Sb on Si in 4H-SiC", "what_changes": "the dopant's concentration, and with it the shape of its ordered array", "about": "These values are gathered from the members' own records, and the series may have further members that aren't given here. A pair of members is compared in the methods that have both. The methods disagree on it if two put it in opposite orders, each by more than any stated margin, and it's otherwise too close to tell if one is within that margin. Signs are counted likewise. A percentage is null where the mean size is within the margin. Agreement between methods doesn't show that they're right.", "quantities": [{"quantity": "free electrons for each dopant, with holes negative", "methods_and_checks": ["Plane-wave PAW calculations in VASP 6.6.1 (our patched build) of ordered supercells with the undoped lattice, on r²SCAN's structures (with rVV10 in a layered host), with no spin–orbit coupling. Our own script unfolds their bands onto the host's."], "members": [{"member": "0.781% of the Si sites (3.8×10²⁰ cm⁻³)", "note": "It takes the site Si 2b, beside 4 C (hexagonal). Another site or form lies close, and the other methods might prefer it.", "r²SCAN": 1.0, "TASK": 1.0, "LAK": 1.0}, {"member": "1.56% of the Si sites (7.6×10²⁰ cm⁻³)", "note": "It takes the site Si 2b, beside 4 C (hexagonal). Another site or form lies close, and the other methods might prefer it.", "HSE06": 1.0, "r²SCAN": 1.0, "TASK": 1.0, "LAK": 1.0}, {"member": "2.08% of the Si sites (1.0×10²¹ cm⁻³)", "note": "It takes the site Si 2b, beside 4 C (hexagonal). Another site or form lies close, and the other methods might prefer it.", "HSE06": 1.0, "r²SCAN": 1.0, "TASK": 1.0, "LAK": 1.0}, {"member": "2.78% of the Si sites (1.3×10²¹ cm⁻³)", "note": "It takes the site Si 2a, beside 4 C (quasi-cubic). Another site or form lies close, and the other methods might prefer it.", "HSE06": 1.0, "r²SCAN": 1.0, "TASK": 1.0, "LAK": 1.0}, {"member": "6.25% of the Si sites (3.0×10²¹ cm⁻³)", "note": "It takes the site Si 2a, beside 4 C (quasi-cubic). Another site or form lies close, and the other methods might prefer it. In HSE06, r²SCAN, TASK and LAK its effect on the Fermi level is uncertain.", "HSE06": 1.0, "r²SCAN": 1.0, "TASK": 1.0, "LAK": 1.0}], "agreement": {"margin": 0.15, "all methods": {"on_each_member's_sign": {"agree": 5, "disagree": 0}, "on_each_pair's_order": {"agree": 0, "disagree": 0, "too_close_to_tell": 10}}, "TASK against r²SCAN": {"on_each_member's_sign": {"agree": 5, "disagree": 0}, "on_each_pair's_order": {"agree": 0, "disagree": 0, "too_close_to_tell": 10}, "mean_difference": 0.0, "mean_absolute_difference_as_percent_of_the_mean_size": 0.0, "mean_absolute_difference_in_changes_between_members_as_percent_of_their_mean_size": null}, "LAK against r²SCAN": {"on_each_member's_sign": {"agree": 5, "disagree": 0}, "on_each_pair's_order": {"agree": 0, "disagree": 0, "too_close_to_tell": 10}, "mean_difference": 0.0, "mean_absolute_difference_as_percent_of_the_mean_size": 0.0, "mean_absolute_difference_in_changes_between_members_as_percent_of_their_mean_size": null}, "HSE06 against r²SCAN": {"on_each_member's_sign": {"agree": 4, "disagree": 0}, "on_each_pair's_order": {"agree": 0, "disagree": 0, "too_close_to_tell": 6}, "mean_difference": 0.0, "mean_absolute_difference_as_percent_of_the_mean_size": 0.0, "mean_absolute_difference_in_changes_between_members_as_percent_of_their_mean_size": null}}}, {"quantity": "the change in the gap between the host's band edges, at the undoped lattice, in eV", "methods_and_checks": ["Plane-wave PAW calculations in VASP 6.6.1 (our patched build) of ordered supercells with the undoped lattice, on r²SCAN's structures (with rVV10 in a layered host), with no spin–orbit coupling. Our own script unfolds their bands onto the host's. None of these functionals has the carriers' dynamical screening, which narrows a real doped crystal's gap, and only the hybrid has part of their exchange. The gap's narrowing by carriers missed our check: for Si in β-Ga₂O₃ and Zn in GaAs, HSE06 gave only about 12% of that inferred from measurements, and the meta-GGAs about 5%. For 11 isovalent dopants in tetrahedral hosts and In₂O₃, HSE06's change of gap, with the lattice free, always had the measured sign, and a median error of 0.02 eV, or 18% (15 to 34% in the meta-GGAs). It missed our check on the differences between one host's dopants. The array's shape matters. For 147 dopants in two shapes of cell, scaled to one concentration, r²SCAN's change of gap differed by a median of 0.012 eV (28% of it), and for one in ten by over 0.04 eV, or more than its own size. The edges are the host's own, at Γ and at M, and each is the mean of any states that the dopant splits, at one k-point of the cell. Its own states, a split-off one or another valley may lie further into the gap."], "members": [{"member": "0.781% of the Si sites (3.8×10²⁰ cm⁻³)", "note": "It takes the site Si 2b, beside 4 C (hexagonal). Another site or form lies close, and the other methods might prefer it.", "r²SCAN": -0.025, "TASK": -0.031, "LAK": -0.034}, {"member": "1.56% of the Si sites (7.6×10²⁰ cm⁻³)", "note": "It takes the site Si 2b, beside 4 C (hexagonal). Another site or form lies close, and the other methods might prefer it.", "HSE06": -0.047, "r²SCAN": -0.029, "TASK": -0.041, "LAK": -0.046}, {"member": "2.08% of the Si sites (1.0×10²¹ cm⁻³)", "note": "It takes the site Si 2b, beside 4 C (hexagonal). Another site or form lies close, and the other methods might prefer it.", "HSE06": -0.051, "r²SCAN": -0.027, "TASK": -0.044, "LAK": -0.047}, {"member": "2.78% of the Si sites (1.3×10²¹ cm⁻³)", "note": "It takes the site Si 2a, beside 4 C (quasi-cubic). Another site or form lies close, and the other methods might prefer it.", "HSE06": -0.084, "r²SCAN": -0.055, "TASK": -0.082, "LAK": -0.083}, {"member": "6.25% of the Si sites (3.0×10²¹ cm⁻³)", "note": "It takes the site Si 2a, beside 4 C (quasi-cubic). Another site or form lies close, and the other methods might prefer it. In HSE06, r²SCAN, TASK and LAK its effect on the Fermi level is uncertain.", "HSE06": -0.172, "r²SCAN": -0.111, "TASK": -0.165, "LAK": -0.175}], "agreement": {"margin": 0.01, "all methods": {"on_each_member's_sign": {"agree": 5, "disagree": 0}, "on_each_pair's_order": {"agree": 7, "disagree": 0, "too_close_to_tell": 3}}, "TASK against r²SCAN": {"on_each_member's_sign": {"agree": 5, "disagree": 0}, "on_each_pair's_order": {"agree": 7, "disagree": 0, "too_close_to_tell": 3}, "mean_difference": -0.0232, "mean_absolute_difference_as_percent_of_the_mean_size": 47.0, "mean_absolute_difference_in_changes_between_members_as_percent_of_their_mean_size": 55.5}, "LAK against r²SCAN": {"on_each_member's_sign": {"agree": 5, "disagree": 0}, "on_each_pair's_order": {"agree": 7, "disagree": 0, "too_close_to_tell": 3}, "mean_difference": -0.0276, "mean_absolute_difference_as_percent_of_the_mean_size": 55.9, "mean_absolute_difference_in_changes_between_members_as_percent_of_their_mean_size": 60.5}, "HSE06 against r²SCAN": {"on_each_member's_sign": {"agree": 4, "disagree": 0}, "on_each_pair's_order": {"agree": 5, "disagree": 0, "too_close_to_tell": 1}, "mean_difference": -0.033, "mean_absolute_difference_as_percent_of_the_mean_size": 59.5, "mean_absolute_difference_in_changes_between_members_as_percent_of_their_mean_size": 48.2}}}, {"quantity": "the change in the gap once the lattice is free, in eV", "methods_and_checks": ["Plane-wave PAW calculations in VASP 6.6.1 (our patched build) of ordered supercells with the undoped lattice, on r²SCAN's structures (with rVV10 in a layered host), with no spin–orbit coupling. Our own script unfolds their bands onto the host's. None of these functionals has the carriers' dynamical screening, which narrows a real doped crystal's gap, and only the hybrid has part of their exchange. The gap's narrowing by carriers missed our check: for Si in β-Ga₂O₃ and Zn in GaAs, HSE06 gave only about 12% of that inferred from measurements, and the meta-GGAs about 5%. For 11 isovalent dopants in tetrahedral hosts and In₂O₃, HSE06's change of gap, with the lattice free, always had the measured sign, and a median error of 0.02 eV, or 18% (15 to 34% in the meta-GGAs). It missed our check on the differences between one host's dopants. The array's shape matters. For 147 dopants in two shapes of cell, scaled to one concentration, r²SCAN's change of gap differed by a median of 0.012 eV (28% of it), and for one in ten by over 0.04 eV, or more than its own size. The edges are the host's own, at Γ and at M, and each is the mean of any states that the dopant splits, at one k-point of the cell. Its own states, a split-off one or another valley may lie further into the gap. To that is added the undoped host's change of gap, in r²SCAN, under the strain that would free the doped cell."], "members": [{"member": "0.781% of the Si sites (3.8×10²⁰ cm⁻³)", "note": "It takes the site Si 2b, beside 4 C (hexagonal). Another site or form lies close, and the other methods might prefer it.", "r²SCAN": -0.027, "TASK": -0.033, "LAK": -0.036}, {"member": "1.56% of the Si sites (7.6×10²⁰ cm⁻³)", "note": "It takes the site Si 2b, beside 4 C (hexagonal). Another site or form lies close, and the other methods might prefer it.", "HSE06": -0.052, "r²SCAN": -0.034, "TASK": -0.045, "LAK": -0.05}, {"member": "2.08% of the Si sites (1.0×10²¹ cm⁻³)", "note": "It takes the site Si 2b, beside 4 C (hexagonal). Another site or form lies close, and the other methods might prefer it.", "HSE06": -0.058, "r²SCAN": -0.033, "TASK": -0.05, "LAK": -0.053}, {"member": "2.78% of the Si sites (1.3×10²¹ cm⁻³)", "note": "It takes the site Si 2a, beside 4 C (quasi-cubic). Another site or form lies close, and the other methods might prefer it.", "HSE06": -0.092, "r²SCAN": -0.063, "TASK": -0.09, "LAK": -0.091}, {"member": "6.25% of the Si sites (3.0×10²¹ cm⁻³)", "note": "It takes the site Si 2a, beside 4 C (quasi-cubic). Another site or form lies close, and the other methods might prefer it. In HSE06, r²SCAN, TASK and LAK its effect on the Fermi level is uncertain.", "HSE06": -0.189, "r²SCAN": -0.127, "TASK": -0.181, "LAK": -0.192}], "agreement": {"margin": 0.01, "all methods": {"on_each_member's_sign": {"agree": 5, "disagree": 0}, "on_each_pair's_order": {"agree": 7, "disagree": 0, "too_close_to_tell": 3}}, "TASK against r²SCAN": {"on_each_member's_sign": {"agree": 5, "disagree": 0}, "on_each_pair's_order": {"agree": 7, "disagree": 0, "too_close_to_tell": 3}, "mean_difference": -0.023, "mean_absolute_difference_as_percent_of_the_mean_size": 40.5, "mean_absolute_difference_in_changes_between_members_as_percent_of_their_mean_size": 48.7}, "LAK against r²SCAN": {"on_each_member's_sign": {"agree": 5, "disagree": 0}, "on_each_pair's_order": {"agree": 7, "disagree": 0, "too_close_to_tell": 3}, "mean_difference": -0.0276, "mean_absolute_difference_as_percent_of_the_mean_size": 48.6, "mean_absolute_difference_in_changes_between_members_as_percent_of_their_mean_size": 53.9}, "HSE06 against r²SCAN": {"on_each_member's_sign": {"agree": 4, "disagree": 0}, "on_each_pair's_order": {"agree": 5, "disagree": 0, "too_close_to_tell": 1}, "mean_difference": -0.0335, "mean_absolute_difference_as_percent_of_the_mean_size": 52.1, "mean_absolute_difference_in_changes_between_members_as_percent_of_their_mean_size": 43.7}}}, {"quantity": "the Fermi level's depth into the conduction band, in eV", "methods_and_checks": ["Plane-wave PAW calculations in VASP 6.6.1 (our patched build) of ordered supercells with the undoped lattice, on r²SCAN's structures (with rVV10 in a layered host), with no spin–orbit coupling. Our own script unfolds their bands onto the host's. The rise of the absorption edge, or of the Fermi level over the valence edge, missed our check: for 10 donors in oxides and GaN, HSE06's was always above the measured one, by a median of 0.24 eV, or 82%, and the meta-GGAs' by 0.23 to 0.29 eV. It had the right order in 39 of the 41 pairs of one lab's samples that differ by over 0.05 eV. Between two shapes of cell, for 120 donors and acceptors in r²SCAN, the dopant's effect on the Fermi level differed by a median of 0.006 eV (2% of its depth), and for one in ten by over 0.04 eV (9%). Its effect on the mass differed by under 4% of the mass for nine in ten."], "members": [{"member": "0.781% of the Si sites (3.8×10²⁰ cm⁻³)", "note": "It takes the site Si 2b, beside 4 C (hexagonal). Another site or form lies close, and the other methods might prefer it.", "r²SCAN": 0.21, "TASK": 0.242, "LAK": 0.205}, {"member": "1.56% of the Si sites (7.6×10²⁰ cm⁻³)", "note": "It takes the site Si 2b, beside 4 C (hexagonal). Another site or form lies close, and the other methods might prefer it.", "HSE06": 0.286, "r²SCAN": 0.283, "TASK": 0.327, "LAK": 0.278}, {"member": "2.08% of the Si sites (1.0×10²¹ cm⁻³)", "note": "It takes the site Si 2b, beside 4 C (hexagonal). Another site or form lies close, and the other methods might prefer it.", "HSE06": 0.336, "r²SCAN": 0.335, "TASK": 0.38, "LAK": 0.33}, {"member": "2.78% of the Si sites (1.3×10²¹ cm⁻³)", "note": "It takes the site Si 2a, beside 4 C (quasi-cubic). Another site or form lies close, and the other methods might prefer it.", "HSE06": 0.381, "r²SCAN": 0.379, "TASK": 0.429, "LAK": 0.374}, {"member": "6.25% of the Si sites (3.0×10²¹ cm⁻³)", "note": "It takes the site Si 2a, beside 4 C (quasi-cubic). Another site or form lies close, and the other methods might prefer it. In HSE06, r²SCAN, TASK and LAK its effect on the Fermi level is uncertain.", "HSE06": 0.54, "r²SCAN": 0.525, "TASK": 0.576, "LAK": 0.527}], "agreement": {"margin": 0.03, "all methods": {"on_each_member's_sign": {"agree": 5, "disagree": 0}, "on_each_pair's_order": {"agree": 10, "disagree": 0}}, "TASK against r²SCAN": {"on_each_member's_sign": {"agree": 5, "disagree": 0}, "on_each_pair's_order": {"agree": 10, "disagree": 0}, "mean_difference": 0.0444, "mean_absolute_difference_as_percent_of_the_mean_size": 12.8, "mean_absolute_difference_in_changes_between_members_as_percent_of_their_mean_size": 6.1}, "LAK against r²SCAN": {"on_each_member's_sign": {"agree": 5, "disagree": 0}, "on_each_pair's_order": {"agree": 10, "disagree": 0}, "mean_difference": -0.0036, "mean_absolute_difference_as_percent_of_the_mean_size": 1.3, "mean_absolute_difference_in_changes_between_members_as_percent_of_their_mean_size": 1.9}, "HSE06 against r²SCAN": {"on_each_member's_sign": {"agree": 4, "disagree": 0}, "on_each_pair's_order": {"agree": 6, "disagree": 0}, "mean_difference": 0.00525, "mean_absolute_difference_as_percent_of_the_mean_size": 1.4, "mean_absolute_difference_in_changes_between_members_as_percent_of_their_mean_size": 5.6}}}, {"quantity": "the electrons' optical mass, in free electron masses", "methods_and_checks": ["Plane-wave PAW calculations in VASP 6.6.1 (our patched build) of ordered supercells with the undoped lattice, on r²SCAN's structures (with rVV10 in a layered host), with no spin–orbit coupling. Our own script unfolds their bands onto the host's. The masses missed our check against measured plasma energies: for 10 pairs of host and dopant, HSE06's median error was 32%, and the meta-GGAs' 19 to 34%. In HSE06, Mo in In₂O₃ got no mass, and counts as a miss. P in Ge was within 1%, Sn in In₂O₃ about 10% too light, C in GaAs 45% too heavy, and Nb in SrTiO₃ 65% too light. Two labs' masses for Al in ZnO themselves differ by a factor of 1.8. Between two shapes of cell, for 120 donors and acceptors in r²SCAN, the dopant's effect on the Fermi level differed by a median of 0.006 eV (2% of its depth), and for one in ten by over 0.04 eV (9%). Its effect on the mass differed by under 4% of the mass for nine in ten."], "members": [{"member": "0.781% of the Si sites (3.8×10²⁰ cm⁻³)", "note": "It takes the site Si 2b, beside 4 C (hexagonal). Another site or form lies close, and the other methods might prefer it.", "r²SCAN": 0.4, "TASK": 0.387, "LAK": 0.414}, {"member": "1.56% of the Si sites (7.6×10²⁰ cm⁻³)", "note": "It takes the site Si 2b, beside 4 C (hexagonal). Another site or form lies close, and the other methods might prefer it.", "HSE06": 0.411, "r²SCAN": 0.425, "TASK": 0.413, "LAK": 0.436}, {"member": "2.08% of the Si sites (1.0×10²¹ cm⁻³)", "note": "It takes the site Si 2b, beside 4 C (hexagonal). Another site or form lies close, and the other methods might prefer it.", "HSE06": 0.415, "r²SCAN": 0.43, "TASK": 0.419, "LAK": 0.442}, {"member": "2.78% of the Si sites (1.3×10²¹ cm⁻³)", "note": "It takes the site Si 2a, beside 4 C (quasi-cubic). Another site or form lies close, and the other methods might prefer it.", "HSE06": 0.431, "r²SCAN": 0.445, "TASK": 0.424, "LAK": 0.456}, {"member": "6.25% of the Si sites (3.0×10²¹ cm⁻³)", "note": "It takes the site Si 2a, beside 4 C (quasi-cubic). Another site or form lies close, and the other methods might prefer it. In HSE06, r²SCAN, TASK and LAK its effect on the Fermi level is uncertain.", "HSE06": 0.493, "r²SCAN": 0.52, "TASK": 0.509, "LAK": 0.531}], "agreement": {"margin": 0.04, "all methods": {"on_each_member's_sign": {"agree": 5, "disagree": 0}, "on_each_pair's_order": {"agree": 4, "disagree": 0, "too_close_to_tell": 6}}, "TASK against r²SCAN": {"on_each_member's_sign": {"agree": 5, "disagree": 0}, "on_each_pair's_order": {"agree": 4, "disagree": 0, "too_close_to_tell": 6}, "mean_difference": -0.0136, "mean_absolute_difference_as_percent_of_the_mean_size": 3.1, "mean_absolute_difference_in_changes_between_members_as_percent_of_their_mean_size": 8.5}, "LAK against r²SCAN": {"on_each_member's_sign": {"agree": 5, "disagree": 0}, "on_each_pair's_order": {"agree": 5, "disagree": 0, "too_close_to_tell": 5}, "mean_difference": 0.0118, "mean_absolute_difference_as_percent_of_the_mean_size": 2.7, "mean_absolute_difference_in_changes_between_members_as_percent_of_their_mean_size": 2.7}, "HSE06 against r²SCAN": {"on_each_member's_sign": {"agree": 4, "disagree": 0}, "on_each_pair's_order": {"agree": 3, "disagree": 0, "too_close_to_tell": 3}, "mean_difference": -0.0175, "mean_absolute_difference_as_percent_of_the_mean_size": 3.8, "mean_absolute_difference_in_changes_between_members_as_percent_of_their_mean_size": 13.3}}}, {"quantity": "the electrons' optical mass over that of the undoped host's rigid bands with as many, less one, in %", "methods_and_checks": ["Plane-wave PAW calculations in VASP 6.6.1 (our patched build) of ordered supercells with the undoped lattice, on r²SCAN's structures (with rVV10 in a layered host), with no spin–orbit coupling. Our own script unfolds their bands onto the host's. Between two shapes of cell, for 120 donors and acceptors in r²SCAN, the dopant's effect on the Fermi level differed by a median of 0.006 eV (2% of its depth), and for one in ten by over 0.04 eV (9%). Its effect on the mass differed by under 4% of the mass for nine in ten."], "members": [{"member": "0.781% of the Si sites (3.8×10²⁰ cm⁻³)", "note": "It takes the site Si 2b, beside 4 C (hexagonal). Another site or form lies close, and the other methods might prefer it.", "r²SCAN": -1.0, "TASK": -1.0, "LAK": -2.0}, {"member": "1.56% of the Si sites (7.6×10²⁰ cm⁻³)", "note": "It takes the site Si 2b, beside 4 C (hexagonal). Another site or form lies close, and the other methods might prefer it.", "HSE06": 0.0, "r²SCAN": 1.0, "TASK": 2.0, "LAK": 1.0}, {"member": "2.08% of the Si sites (1.0×10²¹ cm⁻³)", "note": "It takes the site Si 2b, beside 4 C (hexagonal). Another site or form lies close, and the other methods might prefer it.", "HSE06": -1.0, "r²SCAN": 0.0, "TASK": 1.0, "LAK": 0.0}, {"member": "2.78% of the Si sites (1.3×10²¹ cm⁻³)", "note": "It takes the site Si 2a, beside 4 C (quasi-cubic). Another site or form lies close, and the other methods might prefer it.", "HSE06": 0.0, "r²SCAN": 1.0, "TASK": -1.0, "LAK": 0.0}, {"member": "6.25% of the Si sites (3.0×10²¹ cm⁻³)", "note": "It takes the site Si 2a, beside 4 C (quasi-cubic). Another site or form lies close, and the other methods might prefer it. In HSE06, r²SCAN, TASK and LAK its effect on the Fermi level is uncertain.", "HSE06": 0.0, "r²SCAN": 2.0, "TASK": 4.0, "LAK": 2.0}], "agreement": {"margin": 8.0, "all methods": {"on_each_member's_sign": {"agree": 0, "disagree": 0, "too_close_to_tell": 5}, "on_each_pair's_order": {"agree": 0, "disagree": 0, "too_close_to_tell": 10}}, "TASK against r²SCAN": {"on_each_member's_sign": {"agree": 0, "disagree": 0, "too_close_to_tell": 5}, "on_each_pair's_order": {"agree": 0, "disagree": 0, "too_close_to_tell": 10}, "mean_difference": 0.4, "mean_absolute_difference_as_percent_of_the_mean_size": null, "mean_absolute_difference_in_changes_between_members_as_percent_of_their_mean_size": null}, "LAK against r²SCAN": {"on_each_member's_sign": {"agree": 0, "disagree": 0, "too_close_to_tell": 5}, "on_each_pair's_order": {"agree": 0, "disagree": 0, "too_close_to_tell": 10}, "mean_difference": -0.4, "mean_absolute_difference_as_percent_of_the_mean_size": null, "mean_absolute_difference_in_changes_between_members_as_percent_of_their_mean_size": null}, "HSE06 against r²SCAN": {"on_each_member's_sign": {"agree": 0, "disagree": 0, "too_close_to_tell": 4}, "on_each_pair's_order": {"agree": 0, "disagree": 0, "too_close_to_tell": 6}, "mean_difference": -1.25, "mean_absolute_difference_as_percent_of_the_mean_size": null, "mean_absolute_difference_in_changes_between_members_as_percent_of_their_mean_size": null}}}, {"quantity": "the lattice's mean linear strain over the dopants' density, in Å³", "methods_and_checks": ["r²SCAN in VASP 6.6.1 (our patched build): the stress of an ordered supercell, relaxed at the undoped lattice, over the host's stiffness. Against measured lattices, for 17 dopants in Si, Ge, diamond, GaAs, GaSb and two oxides, the median error in the strain over the dopants' density was 0.25 Å³, or 9%, with every sign right, which passed our check. In those oxides, Nb's in SrTiO₃ was 1% too large, and Sn's in In₂O₃ 37% too small. It has no layered host."], "members": [{"member": "0.781% of the Si sites (3.8×10²⁰ cm⁻³)", "note": "It takes the site Si 2b, beside 4 C (hexagonal). Another site or form lies close, and the other methods might prefer it.", "r²SCAN": 3.16}, {"member": "1.56% of the Si sites (7.6×10²⁰ cm⁻³)", "note": "It takes the site Si 2b, beside 4 C (hexagonal). Another site or form lies close, and the other methods might prefer it.", "r²SCAN": 3.18}, {"member": "2.08% of the Si sites (1.0×10²¹ cm⁻³)", "note": "It takes the site Si 2b, beside 4 C (hexagonal). Another site or form lies close, and the other methods might prefer it.", "r²SCAN": 3.17}, {"member": "2.78% of the Si sites (1.3×10²¹ cm⁻³)", "note": "It takes the site Si 2a, beside 4 C (quasi-cubic). Another site or form lies close, and the other methods might prefer it.", "r²SCAN": 3.24}, {"member": "6.25% of the Si sites (3.0×10²¹ cm⁻³)", "note": "It takes the site Si 2a, beside 4 C (quasi-cubic). Another site or form lies close, and the other methods might prefer it. In HSE06, r²SCAN, TASK and LAK its effect on the Fermi level is uncertain.", "r²SCAN": 3.37}]}]}